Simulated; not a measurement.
{"formula": "TiTaN", "space_group": "P3m1", "property": "plasma frequency and Fermi velocity", "method": {"name": "r²SCAN", "program": "The DFT code and BoltzTraP2 26.3.1", "known_error": "In our tests on 28 metals, its plasma frequencies missed the measured ones by 13% in the median and were mostly too high, most of all in the magnets Fe and FeSn, at 1.7 and 2.6 times the measured."}, "notes": ["BoltzTraP2 interpolated the bands from 619 irreducible k-points. The sums over the Fermi surface are at 300 K, without spin–orbit coupling. The plasma frequency is Drude's, unscreened. All electrons are taken to have one mean free path λ, which isn't calculated. Correlations that make electrons heavier are left out."], "values": {"plasma_frequency_eV": 3.37, "rms_fermi_velocity_1e5_m_per_s": 4.7, "resistivity_times_mean_free_path_1e-16_ohm_m2": 21.8, "lowest_plasma_frequency_eV": 3.13, "highest_plasma_frequency_eV": 3.79, "resistivity_times_mean_free_path_along_best_axis_1e-16_ohm_m2": 18.4, "resistivity_times_mean_free_path_along_worst_axis_1e-16_ohm_m2": 24.1}, "structure": {"cell": {"a": 3.026, "c": 4.837}, "sites": [["Ti", "1a", 0, 0, 0], ["Ta", "1b", "1/3", "2/3", 0.4926], ["N", "1c", "2/3", "1/3", 0.7601]], "relaxed_in": "r²SCAN", "starting_structure": "a calculated one from the Alexandria database"}, "ground_state": {"method": "r²SCAN", "program": "dft", "energy_above_hull_meV_per_atom": 42, "magnetic_order": "none"}, "notes_on_the_results": {"notes": ["The plasma frequency is 3.13 eV in the ab plane and 3.79 along c, with a root mean square of 3.37.", "The resistivity times λ is 24.1 × 10⁻¹⁶ Ω m² in the ab plane and 18.4 along c, with a harmonic mean of 21.8."]}, "run_times": {"this_property": ["r²SCAN single point with band energies, 3 runs (3 atoms, 1,352 k-points): from 6 s (bands at 238 k-points) to 9 s (bands at 320 k-points) on 4 vCPUs (AMD EPYC), summing to 23 s.", "BoltzTraP2, band interpolation and Boltzmann transport, 2 runs (3 atoms, 3 bands): 7 s (238 irreducible k-points) and 8 s (619 irreducible k-points) on 4 vCPUs (AMD EPYC).", "Together these used 2.5 vCPU-minutes."]}}